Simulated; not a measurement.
{"step": "O–H → H on another O, sought towards the channel's middle, in a cell of charge +1", "site": "one of the stack's own O atoms", "place": "1.3 Å into the amorphous InGaZnO₄ from interface 1, amorphous InGaZnO₄ under amorphous SiO₂", "stack": "amorphous SiO₂ on amorphous InGaZnO₄", "series": ["a proton's hop in amorphous InGaZnO₄, towards the channel's middle, in a stack of amorphous SiO₂ on amorphous InGaZnO₄, by its depth at interface 1, amorphous InGaZnO₄ under amorphous SiO₂"], "model": "The clean cell has 245 atoms and is 11.0 × 11.0 Å in the plane. It repeats 14 Å of amorphous InGaZnO₄ and 12 Å of amorphous SiO₂, with no vacuum. The periodic stack has 14 Å of amorphous InGaZnO₄ and 12 Å of amorphous SiO₂, with two abrupt interfaces and no hydrogen. Both glasses were melted and quenched together, with walls to keep their cations from mixing, on the learned potential NEP89, and then annealed on the learned potential PET-MAD, while a restraint kept the layers from polarising along the normal. This one was chosen from 8 that r²SCAN relaxed, by their energies, gaps, built-in fields and odd coordinations. r²SCAN aged it by keeping whichever of 644 local disturbances lowered it, and relaxed its atoms and its period at a fixed area. The disorder of so small a cell leaves a built-in field of about 0.6 V/nm in the amorphous SiO₂, in r²SCAN. It is one model of many possible local structures.", "method": "Plane-wave PAW DFT in our DFT code, with waves that fade out about a cutoff of 510 eV and end at 561, the one k-point (¼, ¼, ¼) and 0.01 eV of Gaussian smearing. A model of springs sketched routes for this step, with its possible partners and the sides from which they meet. A learned potential followed those, and proposed 2 routes. The meta-GGA r²SCAN took a single point at each one's top, and relaxed the ends of each, with all atoms free in a fixed lattice. It ran a climbing-image nudged elastic band of five inner images on 2 of them, and the one with about the lowest top is given, with a preference for the named bonds and for low ends. The screened hybrid HSE06 then relaxed that route's ends and band again. The values in the double range-separated hybrid HISS are single points on HSE06's structures. A charge's periodic images are removed by this study's own solution of Komsa and Pasquarello's model for layered dielectrics. A band edge is the bulk's in the same functional, lined up by the potential in its layer. Every functional's start, top and end were solved with a search for lower electronic states. This is one step at one site of one model, and another mechanism can be lower. The energies have no vibrations, tunnelling or temperature.", "known_errors": "Against 10 measured activation energies of H₂'s reaction with dangling bonds and of the H's loss, with zero-point terms, HSE06 was 0.35 eV off on average (16% of their size). That missed our marks, but beat predicting no change between like cases. The others' mean misses were: HISS 0.36 eV (17%), r²SCAN 0.39 eV (18%). At the Si and Ge of a channel, its barriers counted from H₂ in the gas were on average 0.33 eV too low (21%), and its energies to free an H atom 0.48 eV too high (18%). Some of the measured barriers count from H₂ dissolved in the oxide, which could move that first error by 0.1 eV (6%) either way. Those are all in Si, SiGe, SiC or SiO₂, and no other material's, passivant's or step's energy was checked. In 162 cases drawn at random, a wider search from another seed found a top over 0.1 eV lower in r²SCAN for 11, by up to 1.05 eV (65% of its barrier). In 124 cases, VASP's r²SCAN barrier on the same structures differed by 0.01 eV on average (0.9%).", "notes": ["In HSE06 and r²SCAN an atom over 5 Å away moves by over 0.4 Å between the ends, so the energies may include a change in the stack itself."], "conventions": "The reaction energy is the end's less the start's. Each is this route's own local minimum, with the reactants or the products side by side, and their lowest form can lie well under it. Atoms keep their numbers in the clean stack, but for added ones and the site's own H, which follow those, and z runs across the layers. Each near atom is given in one periodic image, so a bond may cross the cell's edge. An IAO charge is an atom's charge in our DFT code's intrinsic atomic orbitals. This thin cell's gap is wider than the bulk's, so it can hold a carrier on atoms that it would leave in a thick layer.", "bonds_in_HSE06": {"broken": ["Ga5–O203", "In22–O136", "In25–O203", "In26–O234", "In28–O127", "In28–O212", "In30–O190", "In30–O223", "O123–H246"], "formed": ["In28–O136", "In28–O223", "In30–O123", "In30–O176", "O203–H246"]}, "barrier_eV": {"HSE06": 0.8, "HISS": 0.85, "r²SCAN": 0.86}, "reverse_barrier_eV": {"HSE06": 0.59, "HISS": 0.73, "r²SCAN": 0.53}, "reaction_energy_eV": {"HSE06": 0.2, "HISS": 0.12, "r²SCAN": 0.33}, "agreement_of_the_functionals": {"spread_of_the_barrier": "0.06 eV, or 7% of HSE06's barrier", "all_give_the_reaction_energy_one_sign": true}, "paths": {"HSE06": {"distance_along_it_angstrom": [0.0, 1.48, 3.36, 4.79, 5.87, 6.97, 8.43], "uncorrected_energy_eV": [0.0, 0.26, 0.68, 0.79, 0.43, 0.32, 0.2], "lengths_angstrom": {"Ga5–O203": [2.19, 2.14, 2.12, 2.38, 2.67, 2.84, 2.76], "In22–O136": [2.5, 2.62, 2.68, 2.62, 2.72, 2.83, 3.37], "In25–O203": [2.29, 2.3, 2.45, 2.85, 2.99, 2.78, 2.7], "In26–O234": [2.46, 2.53, 2.58, 2.67, 2.67, 2.66, 2.82], "In28–O127": [2.22, 2.19, 2.19, 2.15, 2.12, 2.24, 3.22], "In28–O136": [2.82, 3.07, 3.12, 3.19, 3.27, 2.76, 2.16], "In28–O212": [2.25, 2.86, 3.12, 3.24, 3.28, 3.21, 2.99], "In28–O223": [3.29, 2.42, 2.25, 2.23, 2.23, 2.22, 2.25], "In30–O123": [3.64, 3.42, 2.86, 2.37, 2.18, 2.18, 2.15], "In30–O176": [2.85, 2.26, 2.16, 2.11, 2.13, 2.14, 2.18], "In30–O190": [2.35, 2.56, 2.9, 3.43, 3.53, 3.53, 3.57], "In30–O223": [2.2, 2.76, 3.15, 3.34, 3.5, 3.47, 3.53], "O123–H246": [0.98, 0.97, 0.97, 1.14, 2.09, 2.76, 2.85], "O203–H246": [3.66, 3.69, 2.24, 1.31, 0.96, 0.99, 1.0]}}, "r²SCAN": {"distance_along_it_angstrom": [0.0, 1.39, 2.95, 4.31, 5.37, 6.45, 7.88], "uncorrected_energy_eV": [0.0, 0.41, 0.7, 0.86, 0.56, 0.44, 0.34], "lengths_angstrom": {"Ga5–O203": [2.16, 2.14, 2.11, 2.29, 2.55, 2.79, 2.72], "In22–O136": [2.46, 2.54, 2.59, 2.54, 2.61, 2.76, 3.3], "In25–O203": [2.27, 2.29, 2.44, 2.82, 2.96, 2.71, 2.62], "In26–O234": [2.44, 2.48, 2.54, 2.61, 2.62, 2.61, 2.75], "In28–O127": [2.23, 2.21, 2.2, 2.16, 2.16, 2.26, 3.22], "In28–O136": [2.8, 2.92, 3.09, 3.16, 3.19, 2.72, 2.16], "In28–O212": [2.25, 2.5, 3.07, 3.2, 3.24, 3.14, 2.89], "In28–O223": [3.23, 2.71, 2.27, 2.24, 2.22, 2.24, 2.29], "In30–O123": [3.64, 3.45, 2.77, 2.34, 2.2, 2.19, 2.16], "In30–O176": [2.79, 2.39, 2.17, 2.13, 2.15, 2.16, 2.2], "In30–O190": [2.36, 2.45, 2.94, 3.45, 3.5, 3.51, 3.55], "In30–O223": [2.23, 2.66, 3.17, 3.34, 3.48, 3.47, 3.54], "O123–H246": [0.99, 0.97, 0.97, 1.17, 2.14, 2.81, 2.9], "O203–H246": [3.68, 3.27, 2.2, 1.3, 0.97, 0.99, 1.01]}}}, "hydrogen's_vibrations_in_r²SCAN": {"moving_atoms_with_all_others_held": ["H246"], "harmonic_modes_per_cm": {"start": [739, 1121, 3157], "top": ["479i", 1393, 1560], "end": [999, 1321, 2754]}, "zero_point_energy_to_add_eV": {"barrier": {"H": -0.128, "D": -0.09}, "reverse_barrier": {"H": -0.131, "D": -0.093}, "reaction_energy": {"H": 0.004, "D": 0.002}}}, "rates": {"about": "Estimates as (kT/h) exp(−barrier/kT), with any zero-point term above, and with no entropy or tunnelling. They are for atoms that already lie as at that end, so the supply of a reactant isn't in them. A barrier under 0.15 eV has none, nor has a path with no top between its ends, or an end that is held or that lies over a dip. The isotope ratio is from the harmonic partition functions of the modes above. An error of 0.1 eV is a factor of 18 at 125 °C, and of 6 at 400 °C.", "forward at 125 °C": {"log10_per_second": {"HSE06": 4.4, "HISS": 3.8, "r²SCAN": 3.7}, "spread_in_decades": 0.7, "rate_over_that_with_D_for_every_moving_H": 3.3}, "forward at 400 °C": {"log10_per_second": {"HSE06": 8.1, "HISS": 7.7, "r²SCAN": 7.7}, "spread_in_decades": 0.4, "rate_over_that_with_D_for_every_moving_H": 2.2}, "reverse at 125 °C": {"log10_per_second": {"HSE06": 7.1, "HISS": 5.3, "r²SCAN": 7.9}, "spread_in_decades": 2.6, "rate_over_that_with_D_for_every_moving_H": 3.2}, "reverse at 400 °C": {"log10_per_second": {"HSE06": 9.7, "HISS": 8.7, "r²SCAN": 10.2}, "spread_in_decades": 1.5, "rate_over_that_with_D_for_every_moving_H": 2.1}}, "electrons_in_HSE06": {"gap of amorphous InGaZnO₄, eV": 2.62, "start": {"iao_charges": {"H246": 0.38, "O123": -0.77, "O203": -0.93}}, "top": {"iao_charges": {"H246": 0.35, "O123": -0.77, "O203": -0.93}}, "end": {"iao_charges": {"H246": 0.37, "O123": -0.84, "O203": -0.89}}}, "ends_in_HSE06": {"start": [{"atom": "H246", "bonds_angstrom": {"O123": 0.983}}, {"atom": "O123", "bonds_angstrom": {"H246": 0.983, "Ga14": 1.874, "In25": 2.11}, "bond_angles_degrees": [111.2, 118.7, 122.7]}, {"atom": "O203", "bonds_angstrom": {"Ga9": 1.896, "Zn49": 1.963, "Ga5": 2.186, "In25": 2.285}, "bond_angles_degrees": [87.5, 89.8, 110.2, 110.7, 115.1, 132.8]}], "end": [{"atom": "H246", "bonds_angstrom": {"O203": 1.0}}, {"atom": "O123", "bonds_angstrom": {"Ga14": 1.846, "In25": 2.104, "In30": 2.145}, "bond_angles_degrees": [97.6, 115.7, 133.5]}, {"atom": "O203", "bonds_angstrom": {"H246": 1.0, "Ga9": 1.921, "Zn49": 1.941}, "bond_angles_degrees": [98.1, 100.7, 127.9]}]}, "near_atoms_in_HSE06_angstrom": {"start": {"H246": [0.53, 0.87, 2.16], "O123": [1.04, 0.67, 1.34], "O203": [-0.18, -0.7, -1.07], "Ga14": [1.28, 1.91, -0.04], "In25": [0.88, -1.38, 0.84], "O202": [-1.1, -1.51, 1.72], "O61": [-0.35, 2.26, -0.75], "Zn49": [-1.94, 0.09, -1.4], "O72": [2.26, 0.88, -1.24], "In30": [-1.92, -0.23, 3.26], "Ga9": [0.04, -2.47, -1.72], "Ga5": [1.26, 0.01, -2.55], "O188": [0.76, -3.24, -0.18], "O176": [-2.12, 2.26, 1.87], "O221": [1.71, -1.8, -2.62], "O224": [-0.18, 0.86, -3.38], "O184": [1.52, -1.99, 2.9], "O79": [-1.72, -3.29, -1.55], "O226": [-3.69, -0.96, -0.93], "Si157": [-1.86, -2.88, 2.25], "O121": [-0.61, -2.15, -3.55], "O107": [-0.34, 0.99, 3.65], "O127": [-2.81, -2.16, 3.39], "O243": [3.64, 1.4, 2.49], "In26": [-3.76, -2.94, -0.48], "O136": [-2.91, -3.63, 1.3], "Si149": [0.14, 2.43, 4.18], "O223": [-3.82, 0.41, 2.33], "O105": [1.8, 2.45, 4.04], "O234": [-4.01, -2.76, -2.92], "In28": [-4.95, -2.61, 2.96], "O190": [-2.34, -0.28, 5.57], "In22": [-4.01, 5.13, 1.39], "O212": [-5.36, -4.8, 2.69]}, "top, those over 0.1 Å from the start": {"H246": [0.0, 0.0, 0.0], "O123": [0.52, 0.41, 0.93], "O203": [-0.37, -0.58, -1.11], "In25": [1.26, -1.63, 0.97], "O202": [-0.78, -1.73, 1.49], "Zn49": [-2.11, 0.13, -1.51], "In30": [-1.13, 0.01, 2.58], "Ga9": [-0.01, -2.35, -1.7], "Ga5": [1.26, 0.11, -2.71], "O188": [0.88, -3.19, -0.32], "O176": [-2.28, 1.62, 1.85], "O221": [1.66, -1.69, -2.61], "O224": [-0.23, 0.92, -3.45], "O184": [1.59, -2.01, 3.04], "Si157": [-1.7, -2.86, 2.26], "O107": [-0.31, 1.0, 4.07], "O127": [-2.52, -1.75, 3.15], "O243": [3.45, 1.39, 2.49], "In26": [-3.65, -2.93, -0.34], "O136": [-2.7, -3.69, 1.34], "Si149": [0.22, 2.48, 4.3], "O223": [-4.45, 0.24, 2.29], "O105": [1.87, 2.5, 4.24], "In28": [-4.67, -1.85, 3.05], "O190": [-2.36, -0.43, 5.76], "In22": [-4.0, 5.03, 1.46], "O212": [-5.37, -4.98, 2.62]}, "end, those over 0.1 Å from the start": {"H246": [-0.91, -1.13, -0.16], "O123": [0.86, 0.48, 1.39], "O203": [-0.58, -0.84, -1.05], "Ga14": [1.19, 1.71, 0.05], "In25": [1.19, -1.53, 0.86], "O202": [-0.89, -1.63, 1.24], "O61": [-0.43, 2.14, -0.7], "Zn49": [-2.13, 0.21, -1.58], "O72": [2.15, 0.79, -1.29], "In30": [-0.78, 0.16, 2.74], "Ga5": [1.34, 0.1, -2.8], "O188": [0.9, -3.25, -0.35], "O176": [-2.17, 1.61, 1.89], "O221": [1.63, -1.71, -2.64], "O224": [-0.3, 0.81, -3.28], "O226": [-3.75, -1.04, -0.99], "Si157": [-1.59, -2.57, 2.39], "O107": [-0.34, 1.21, 4.36], "O127": [-1.65, -1.53, 3.59], "In26": [-3.61, -2.94, -0.23], "O136": [-3.07, -2.95, 1.84], "Si149": [0.31, 2.64, 4.45], "O223": [-4.28, 0.08, 2.27], "O105": [1.95, 2.54, 4.23], "O234": [-4.05, -2.82, -3.01], "In28": [-4.74, -2.05, 2.85], "O190": [-2.33, -0.37, 5.9], "In22": [-4.05, 4.84, 1.55], "O212": [-5.36, -4.96, 2.6]}}, "other_routes_in_r²SCAN": ["Its top lies 0.19 eV over the given one's."], "run_times": ["r²SCAN relaxation in our DFT code (245 atoms): 102 s on 16 vCPUs (AMD EPYC).", "r²SCAN single point with a search for lower states in our DFT code, 4 runs (245 to 246 atoms): 119 to 190 s each on 16 vCPUs (AMD EPYC, Intel Xeon).", "sketches of the reaction's routes from a model of springs: 4 s on 2 vCPUs (AMD EPYC).", "searches for saddles and their ends with a learned potential, and not DFT (246 atoms): 20 s on one shared H100.", "r²SCAN single point in our DFT code, 2 runs (246 atoms): 35 to 41 s each on 16 vCPUs (AMD EPYC).", "r²SCAN relaxation of a reaction's end in our DFT code, 4 runs (246 atoms): 102 to 264 s each on 16 vCPUs (AMD EPYC).", "r²SCAN elastic band in our DFT code, 2 runs (246 atoms): 666 to 1,137 s each on 16 vCPUs (AMD EPYC, Intel Xeon).", "HSE06 relaxation in our DFT code (245 atoms): 22 s on one H200.", "HSE06 single point with a search for lower states in our DFT code, 4 runs (245 to 246 atoms): 34 to 39 s each on one H200.", "HSE06 relaxation of a reaction's end in our DFT code, 2 runs (246 atoms): 15 to 19 s each on one H200.", "HSE06 elastic band in our DFT code (246 atoms): 99 s on one H200.", "HISS single point with a search for lower states in our DFT code, 4 runs (245 to 246 atoms): 52 to 66 s each on one H200.", "r²SCAN displacements of hydrogen in our DFT code, 3 runs (246 atoms): 134 to 157 s each on 16 vCPUs (AMD EPYC)."]}